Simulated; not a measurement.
{"formula": "Hg3Ta2(SO4)F10", "space_group": "Fdd2", "property": "effective masses", "method": {"name": "r²SCAN+rVV10 without spin–orbit coupling or phonons, as the bare bands' conductivity masses, averaged over each edge's carriers at 300 K", "program": "The DFT code and BoltzTraP2 26.3.1", "known_error": "In our tests against HSE06 with spin–orbit coupling, r²SCAN's mean masses were 8% off for the electrons of 12 semiconductors and 13% off for the holes of nine, which were mostly too light."}, "notes": ["A carrier's mass is the harmonic mean over directions.", "The distance to the next band is the least at one k-point, among the states within 0.1 eV of the edge.", "Spin–orbit coupling on its heavy atoms can change the masses markedly.", "Coordinates of k are in the reciprocal axes of the conventional cell.", "The remaining notes are on the crystal's structure and ground state.", "In a wide-gap oxide of Ti, V, Nb, Ta, Mo or W, the gap in r²SCAN+rVV10 is typically 0 to 15% below the measured edge of absorption, by our tests."], "values": {"electron_mass_mₑ": 0.95, "electron_masses_by_direction_mₑ": {"along b": 0.58, "along a": 0.71, "along c": 35}, "electron_density_of_states_mass_mₑ": 4.4, "effective_density_of_conduction_states_at_300_K_per_cm3": 2.3e+20, "conduction_bottom_at": "Γ", "distance_to_the_next_conduction_band_eV": 0.0, "hole_mass_mₑ": 2.4, "hole_masses_by_direction_mₑ": {"along b": 1.5, "along a": 2.0, "along c": 8.3}, "hole_density_of_states_mass_mₑ": 4.4, "effective_density_of_valence_states_at_300_K_per_cm3": 2.3e+20, "valence_top_at": "near k = (0, 0, 0.36)", "distance_to_the_next_valence_band_eV": 0.01}, "structure": {"cell": {"a": 15.735, "b": 18.003, "c": 8.791}, "sites": [["Hg", "8a", 0, 0, 0], ["Hg", "16b", 0.1142, 0.1003, 0.9604], ["Ta", "16b", 0.0579, 0.3047, 0.7286], ["S", "8a", 0, 0, 0.5848], ["O", "16b", 0.041, 0.4444, 0.1801], ["O", "16b", 0.0628, 0.0365, 0.4807], ["F", "16b", 0.0446, 0.1995, 0.7323], ["F", "16b", 0.0607, 0.1848, 0.2272], ["F", "16b", 0.064, 0.3045, 0.9449], ["F", "16b", 0.0666, 0.3072, 0.5145], ["F", "16b", 0.0748, 0.4088, 0.7337]], "relaxed_in": "r²SCAN+rVV10", "starting_structure": "a calculated one from the Materials Project"}, "ground_state": {"method": "r²SCAN+rVV10", "program": "dft", "energy_above_hull_meV_per_atom": 0, "magnetic_order": "none"}, "run_times": {"this_property": ["r²SCAN+rVV10 single point with band energies, 7 runs (40 atoms, 3×3×3 k-mesh): from 15 s (bands at 2 k-points) to 4.8 min (bands at 320 k-points) on 16 vCPUs (AMD EPYC), summing to 17 min.", "BoltzTraP2, band interpolation and Boltzmann transport (40 atoms, 4 bands, 648 irreducible k-points): 8 s on 4 vCPUs (AMD EPYC).", "Together these used 4.7 vCPU-hours."]}}